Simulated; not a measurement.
{"formula": "CaAuSb", "space_group": "P6_3mc", "property": "orbital make-up of the electronic states", "method": {"name": "r²SCAN, with Löwdin's projections of the states", "program": "our DFT code", "known_error": "In our tests on 61 crystals, our DFT code and VASP agreed within 0.05 eV on a centre and 1 point on a share nine times in ten, but another choice of orbitals often changes a share by 10 to 60% of itself, and typically moves a centre by 0.1 eV, or by 0.3 for an early metal's d and 0.7 for a metal's p."}, "notes": ["Our DFT code projects the states on free atoms' orbitals, made orthogonal by Löwdin's method, and our own script averages over energy, so counts and shares are approximate.", "A shell's centre is the mean energy of the middle 80% of its filled states, over all its element's atoms, and its marks are the means around their 10% and 90% points. Its count includes its share of the bonds, so a formally empty shell has one too.", "Energies are from the Fermi level, and states are counted down to −12 eV, or −17 for Sb 5s and Sb 5p. A shell may have gaps between its marks, so its centre is a mean and needn't be a level. Weight in a distant band can pull a mark far out, and the centre too.", "Densities of states are of both spins, and are converged to about 5%, except beside narrow peaks and in dips. Those at the Fermi level are averaged over about 0.1 eV, so beside a steep edge they take in its tail.", "The rest of the states lies in shells that aren't named, such as most elements' outer s, or in no orbital, as between the atoms. Most metals' empty p shells aren't projected on, so their neighbours' counts and shares take in part of that weight.", "The empty d shell of Ca is projected on for the shares, and not for the counts.", "The d shell of Ca is wide enough to take in part of the neighbours' states, so its weight at the Fermi level can be too high.", "These states are calculated without spin–orbit coupling, which would split Au 5d and Sb 5p."], "values": {"filled_shells": {"Au 5d": {"electrons_per_atom": 9.8, "centre_eV": -5.56, "lower_mark_eV": -6.5, "upper_mark_eV": -4.2}, "Sb 5s": {"electrons_per_atom": 1.7, "centre_eV": -10.39, "lower_mark_eV": -11.3, "upper_mark_eV": -5.0}, "Sb 5p": {"electrons_per_atom": 4.4, "centre_eV": -3.54, "lower_mark_eV": -6.6, "upper_mark_eV": -1.5}}, "states_at_the_fermi_level_per_eV_per_atom": 0.024, "mean_states_per_eV_per_atom_in_ranges_from_the_fermi_level": {"−1.5 to 0 eV": 0.13, "−0.3 to 0 eV": 0.015, "0 to 0.3 eV": 0.11, "0 to 1.5 eV": 0.48}, "shares_at_the_fermi_level_percent": {"Sb 5p": 38, "Ca 3d": 13, "Sb 5s": 11, "Au 5d": 9, "the rest": 28}, "states_at_the_fermi_level_per_eV_per_atom_of_its_element": {"Ca 3d": 0.009, "Au 5d": 0.006, "Sb 5s": 0.008, "Sb 5p": 0.027}}, "structure": {"cell": {"a": 4.652, "c": 8.045}, "sites": [["Ca", "2a", 0, 0, 0], ["Au", "2b", "1/3", "2/3", 0.2132], ["Sb", "2b", "1/3", "2/3", 0.7688]], "relaxed_in": "r²SCAN", "starting_structure": "a calculated one from the Materials Cloud three-dimensional crystals database, as copied in the data set Massive Atomic Diversity"}, "ground_state": {"method": "r²SCAN", "program": "our DFT code", "energy_above_hull_meV_per_atom": 0, "magnetic_order": "none"}, "notes_on_the_results": {"notes": ["Within 1.5 eV of the Fermi level the density of states, per eV and atom and averaged over about 0.1 eV, is highest (0.94) at +0.55 eV. It stays above half of that from +0.33 to +1.03 eV. Within 1.5 eV of the Fermi level it is lowest (0.014) at −0.10 eV."]}, "run_times": {"this_property": ["Our DFT code, r²SCAN single point with density of states, 2 runs (6 atoms, 405 k-points, 2,048-point k-mesh for the density of states): 35 to 36 s each on 4 vCPUs (AMD EPYC).", "Of these, the runs added for the analysis of the shells (methods run: r²SCAN) used 2.3 vCPU-minutes.", "Of these, the runs added for the analysis of the Fermi level (methods run: r²SCAN) used 2.4 vCPU-minutes.", "A calculation may also rest on runs that weren't added for it."]}}